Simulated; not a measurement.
{"formula": "Mn3Ge", "space_group": "P6_3/mmc", "property": "optical response and colour of a metal", "method": {"name": "r²SCAN", "program": "dft", "known_error": "In our tests on 21 metals, its reflectance near 633 nm missed the measured one by 4 percentage points in the median, but by 19 to 28 in copper, TiN and AuAl₂, and in an earlier test by 38 in VN."}, "notes": ["The spectrum is that of independent particles, without local fields or spin–orbit coupling. The free electrons' damping isn't calculated, but taken as 0.1 eV. The transitions between bands are smeared by 0.1 eV, and their lifetimes, which would smooth peaks and dips, are left out.", "A reflectance is a flat surface's at normal incidence, and the colour is that of its mirror reflection in daylight. They and ε are means over polarisations. The film is free-standing and has that mean ε, and the sunlight is AM1.5G. The sphere is far smaller than the wavelength, and a value for a range is a mean over photon energy.", "These are the figures of the magnetic order that is given, and can change much with that order. The plasma energy and colour can be far off if the moments are false. Its magnetic order, with its orbitals, has less symmetry than the structure, and so adds to any difference between polarisations. Domains, or warmth, would average that part out.", "The lowest plasmon is taken as the first energy at which ε₁ rises through zero with an ε₂ under 2, or under 5 if that zero is sharp. The strongest peak of energy loss can lie far higher. Over 8 eV ε₁ often grazes zero, so the plasmon can be many eV wide, and another zero could have counted. Its energy hasn't been tested against measurement.", "The remaining notes are on the crystal's structure and ground state.", "A real form can lie above another if it is made at high pressure or temperature. DFT can also misrank two forms, as r²SCAN puts rutile above anatase, and hcp Co above bcc.", "r²SCAN can give a metal moments that are too large, or that the real one lacks, and can choose the wrong order.", "r²SCAN's large moments on Mn made several metals' volumes over 5% too large in our tests."], "caution": "The crystal's structure or ground state is in some doubt; see the notes after the results.", "values": {"unscreened_plasma_energy_of_free_electrons_eV": 3.04, "polarisation_of_plasmon_and_onset": "along c", "lowest_plasmon_eV": 16.94, "interband_onset_eV": null, "reflectance_percent": {"450 nm": 47, "550 nm": 49, "633 nm": 51, "650 nm": 52}, "permittivity_at_633_nm": {"ε1": 2.0, "ε2": 19}, "interband_ε2": {"0.5 eV": 57, "0.75 eV": 45, "1 eV": 38, "1.25 eV": 28, "1.5 eV": 25, "2 eV": 18, "3 eV": 14, "5 eV": 10}, "colour_CIELAB": {"L*": 76, "a*": 1, "b*": 2, "C*": 2}, "sunlight_absorbed_by_an_opaque_piece_percent": 45, "daylight_through_a_10_nm_film_percent": 25, "width_of_hyperbolic_range_eV": null, "absorption_of_a_small_sphere_in_water_um2_per_um3": {"400 to 700 nm": 14, "700 to 1350 nm": 5.2}, "mean_interband_ε2_from_800_to_2500_nm": 37}, "structure": {"cell": {"a": 5.35, "c": 4.41}, "sites": [["Mn", "6h", 0.8339, 0.6678, 0.25], ["Ge", "2c", "1/3", "2/3", 0.25]], "relaxed_in": "r²SCAN", "starting_structure": "a calculated one from the Materials Project"}, "ground_state": {"method": "r²SCAN", "program": "dft", "energy_above_hull_meV_per_atom": 31, "magnetic_order": "ferrimagnetic"}, "notes_on_the_results": {"notes": ["The free electrons' plasma energy is 3.04 eV (3.0 across c and 3.2 along c). The plasmon is given for light polarised along c, where the crystal conducts best. That polarisation's ε₁ first rises through zero at 0.39 eV, but with an ε₂ of 77 that is too damped to count as a plasmon. The lowest zero that is sharp, or has little loss, is the plasmon at 16.94 eV.", "For light polarised along c, the ε₂ of the transitions between bands is already over 1 at 0.3 eV, the lowest energy that is looked at, so no onset is given. A clear window, in which it stays under 1 just above the plasmon, is looked for only where the plasmon lies under 5 eV.", "At 633 nm, by axis, ε is 2.3 + 20i across c and 1.4 + 17i along c. Depending on the polarisation, the reflectance runs from 49 to 55%, a contrast of 6 points.", "The absorption of a small sphere of it in water has no strong, clear peak between 0.5 and 5 eV, but rises to 46 μm² per μm³ by 5 eV. The sphere's plasmon needs ε₁ near −3.5 and a small ε₂.", "From 4.44 eV to 5.20 eV, ε₁ is negative for one polarisation and positive for another, and that is the widest of several such stretches. But to count as hyperbolic it has to be larger in size than ε₂ in both, and no such range is 0.05 eV wide. Within that stretch it comes nearest at 5.10 eV, where ε is −0.59 + 10i across c and 0.79 + 11i along c.", "The order of its spins splits polarisations that the structure makes alike, so its contrast between polarisations and any hyperbolic range may owe something to that order, and aren't given as values.", "The remaining notes are on the crystal's structure and ground state.", "Another structure of this formula, one from the Materials Project in space group Pm-3m, lies 15 meV per atom below the crystal.", "A non-collinear magnetic order, of which none was calculated, is likely to be lower.", "In its magnetic order, a distortion strains the crystal by up to 0.6% and shifts atoms by up to 0.06 Å, which is averaged out in the structure that is given."]}, "run_times": {"this_property": ["r²SCAN single point with independent-particle optics (8 atoms, 1,100 k-points, 65 empty bands, spin-polarised): 14 min on 16 vCPUs (AMD EPYC)."]}}